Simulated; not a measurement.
{"formula": "Lu5Ge3", "space_group": "P6_3/mcm", "property": "relaxed structure and ground state", "method": {"name": "revPBE", "program": "dft", "in_general": "The crystal is relaxed with density functional theory in a plane-wave PAW code, using revPBE, a GGA functional, with spin. DFT starts from a learned potential's guess (PET-MAD or PET-OMat) where that lies near the starting structure, and from the starting structure too where the guess goes far. A few collinear magnetic orders are tried wherever a moment survives, and the relaxation keeps the starting symmetry unless such an order lowers it. All this is at 0 K, for perfectly ordered crystals, without zero-point energy, spin–orbit coupling, a Hubbard U or long-range dispersion forces."}, "structure": {"cell": {"a": 8.349, "c": 6.273}, "sites": [["Lu", "4d", "1/3", "2/3", 0], ["Lu", "6g", 0.2407, 0, 0.25], ["Ge", "6g", 0.6057, 0, 0.25]], "relaxed_in": "revPBE", "starting_structure": "a calculated one from the Materials Project", "before_relaxation": {"space_group": "P6_3/mcm", "cell": {"a": 8.233, "c": 6.204}, "sites": [["Lu", "4d", "1/3", "2/3", 0], ["Lu", "6g", 0.2412, 0, 0.25], ["Ge", "6g", 0.6064, 0, 0.25]]}}, "values": {"volume_Å3_per_atom": 23.67, "density_g_per_cm3": 9.58, "formation_energy_eV_per_atom": -0.752, "band_gap_eV": 0.0, "magnetic_order": "none"}, "notes_on_the_results": {"notes": ["Relaxed Lu₅Ge₃: space group P6_3/mcm, 16 atoms in the primitive cell, 23.67 Å³ per atom, 9.58 g/cm³", "Neighbours: Lu1 has 6 Ge at 3.01 Å and 8 Lu (2 at 3.14 and 6 at 3.60 Å). Lu2 has 5 Ge (2 at 2.87, 1 at 3.05 and 2 at 3.39 Å) and 10 Lu (2 at 3.48, 4 at 3.60 and 4 at 3.73 Å). Ge has 9 Lu at 2.87 to 3.39 Å. The shortest Ge–Ge distance is 3.60 Å.", "Formation energy: −0.752 eV per atom, from hcp Lu (space group P6_3/mmc) and Ge (space group Fd-3m).", "Magnetism: no moments. No lower state came from starting with parallel spins.", "Band gap (revPBE): none, so it is a metal. The density of states at the Fermi level, averaged over about 0.1 eV, is 0.49 per eV per atom."]}, "run_times": {"this_calculation": ["revPBE single point, 5 runs (16 atoms): from 13 s (150 k-points, light settings) to 25 s (150 k-points, spin-polarised, light settings) on 4 vCPUs (AMD EPYC), summing to 95 s.", "revPBE relaxation (16 atoms, 150 k-points, 6 steps): 23 s on 16 vCPUs (Intel Xeon).", "revPBE single point with band energies (16 atoms, 175 k-points, bands at 78 k-points): 23 s on 16 vCPUs (Intel Xeon).", "Together these used 19 vCPU-minutes."]}}